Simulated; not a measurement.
{"material": "ZnS with Cd on 8.33% of the cation sites, stress-free", "series": ["Wurtzites with 4 Cd on cation sites, in a cell of 48 formula units, stress-free: the host changes", "ZnS with 4 X on cation sites, in a cell of 48 formula units, stress-free: the element X changes", "ZnS with n Cd on cation sites, in a cell of 48 formula units, stress-free: the number n changes"], "method": "Plane-wave PAW DFT in our DFT code, with static nuclei, in a neutral periodic cell of 48 formula units, Zn44Cd4S48. Structures were searched with the learned potential PET-MAD, which also proposed the steps, and relaxed on r²SCAN+rVV10's forces at the k-point (¼, ¼, ¼). Values in r²SCAN, PBEsol and LDA are each relaxed again in that functional, on its own lattice, and HSE06's are single points on the r²SCAN+rVV10 structures. Energies, gaps and charges are taken on four k-points that include Γ, after a search for lower electronic states, which also tries spin in the main method, and in the others if the gap is narrow. A gap is between the last filled and the first empty level there, a defect's included. The smooth cutoff is centred at 570 eV, or 510 eV in HSE06. The cell's size and c/a are free, and it keeps its hexagonal or cubic shape. The cations are in one fixed quasi-random arrangement. Coordinations are Hoppe's effective ones, with their weighted bond lengths. The layered structure is the wurtzite's own cell, relaxed with each column's mean buckling held at zero, so it needn't be a minimum. Rock salt and zinc blende have a quasi-random arrangement of their own. Two cells' levels are lined up by the mean electrostatic potential at their S atoms. There is no vibrational, surface or interface energy.", "known_errors": ["The checks against measurements give mean differences, for r²SCAN+rVV10 unless another method is named. Our marks were set beforehand. A value's is in brackets, and changes between compositions or stresses have to be within 50% of their size, with 80% going the right way.", "The lattice constant a, against AlScN and GaScN films: 0.8% off on 13 values (mark 1%); the changes are 31% off; 9 of 9 go the right way. This met our marks.", "The ratio c/a, against AlScN, AlBN, GaScN and ZnMgO films: 0.9% off on 20 values (mark 1.5%); the changes are 33% off; 12 of 12 go the right way. This met our marks.", "The HSE06 gap, against AlScN, AlBN, AlYN and ZnMgO films: 12% off on 13 values (mark 10%); the changes are 39% off; 7 of 8 go the right way. This missed our marks.", "The dopant's share past which rock salt is lower than wurtzite, against where it first appears in films: 33% off on 4 values (mark 25%). This missed our marks. It's 49% against 35 to 40% in AlScN, 37% against 58% in ZnMgO, and 19% against 30% in AlCrN.", "Other dopants weren't checked, nor the effects of vacancies or strain.", "VASP's r²SCAN+rVV10 differs by 1% on 7 energies (of 339 meV per formula unit on average).", "In undoped crystals, on 33 energies (of 350 meV per formula unit on average), the differences from the RPA are 3% for r²SCAN+rVV10, 5% for r²SCAN, 9% for PBEsol, 6% for LDA and 4% for HSE06.", "A doped cell's stress-free phases are searched twice, the second time harder. So a lower form may remain.", "Another quasi-random arrangement of the dopants changed 36 energies between phases by 5% on average, and 27 meV per formula unit at most."], "energy_over_the_wurtzite_phase_meV_per_formula_unit": {"layered hexagonal (held flat)": {"r²SCAN+rVV10": 333.6, "r²SCAN": 332.5, "PBEsol": 327.2, "LDA": 346.6, "HSE06": 323.2, "methods_agree_on_the_sign": "yes"}, "zinc blende": {"r²SCAN+rVV10": -5.3, "r²SCAN": -4.8, "PBEsol": -5.2, "LDA": -6.6, "HSE06": -2.8, "methods_agree_on_the_sign": "yes"}}, "lowest_of_these": {"r²SCAN+rVV10": "zinc blende", "r²SCAN": "zinc blende", "PBEsol": "zinc blende", "LDA": "zinc blende", "HSE06": "zinc blende"}, "changes": {"from": "ZnS, stress-free", "the layered hexagonal (held flat) phase's energy over the wurtzite phase's, in meV per formula unit": {"r²SCAN+rVV10": -16.1, "r²SCAN": -16.4, "PBEsol": -14.0, "LDA": -15.0, "HSE06": -11.9, "methods_agree_on_the_sign": "yes"}, "the zinc blende phase's energy over the wurtzite phase's, in meV per formula unit": {"r²SCAN+rVV10": 0.5, "r²SCAN": 0.5, "PBEsol": 0.4, "LDA": 0.3, "HSE06": 0.4, "methods_agree_on_the_sign": "too close to tell"}, "the wurtzite phase's gap, in eV": {"r²SCAN+rVV10": -0.16, "r²SCAN": -0.15, "PBEsol": -0.14, "LDA": -0.15, "HSE06": -0.17, "methods_agree_on_the_sign": "yes"}, "the wurtzite phase's last filled and first empty levels, in eV": {"HSE06": [-0.01, -0.18]}}, "phases": {"wurtzite": {"search": "PET-MAD relaxed 51 starts, of which 51 kept this phase, and r²SCAN+rVV10 refined 2.", "r²SCAN+rVV10": {"a_A": 3.819, "c_A": 6.267, "c_over_a": 1.641, "mean_u": 0.3742, "least_and_most_buckling_of_a_column_A": [0.71, 0.82], "volume_per_cation_site_A3": 39.58, "by_element": {"Zn": {"coordination": 4.0, "bond_A": 2.33, "bader_charge_e": 0.97}, "Cd": {"coordination": 4.0, "bond_A": 2.498, "bader_charge_e": 0.93}, "S": {"coordination": 4.0, "bond_A": 2.339, "bader_charge_e": -0.97}}}, "r²SCAN": {"a_A": 3.836, "c_A": 6.29}, "PBEsol": {"a_A": 3.81, "c_A": 6.249}, "LDA": {"a_A": 3.766, "c_A": 6.184}, "gap_eV": {"r²SCAN+rVV10": 2.62, "r²SCAN": 2.63, "PBEsol": 2.02, "LDA": 2.04, "HSE06": 3.33}}, "layered hexagonal (held flat)": {"r²SCAN+rVV10": {"a_A": 3.971, "c_A": 5.823, "c_over_a": 1.466, "mean_u": 0.5, "least_and_most_buckling_of_a_column_A": [0.0, 0.0], "volume_per_cation_site_A3": 39.77, "by_element": {"Zn": {"coordination": 3.3, "bond_A": 2.303, "bader_charge_e": 1.0}, "Cd": {"coordination": 4.2, "bond_A": 2.545, "bader_charge_e": 0.98}, "S": {"coordination": 3.4, "bond_A": 2.319, "bader_charge_e": -1.0}}}, "r²SCAN": {"a_A": 3.969, "c_A": 5.968}, "PBEsol": {"a_A": 3.976, "c_A": 5.704}, "LDA": {"a_A": 3.937, "c_A": 5.618}, "gap_eV": {"r²SCAN+rVV10": 1.86, "r²SCAN": 2.01, "PBEsol": 1.21, "LDA": 1.11, "HSE06": 2.57}, "last_filled_and_first_empty_levels'_shifts_from_the_wurtzite_phase_eV": {"HSE06": [0.05, -0.71]}}, "rock salt": {"search": "PET-MAD relaxed 27 starts, of which 0 kept this phase, and r²SCAN+rVV10 refined 2.", "not_found": "In r²SCAN+rVV10 it distorted past our own limit of 0.40 Å rms. It ended 0.49 Å rms from that lattice's sites. That end lies at +489.7 meV per formula unit from the wurtzite phase."}, "zinc blende": {"search": "PET-MAD relaxed 51 starts, of which 51 kept this phase, and r²SCAN+rVV10 refined 2.", "r²SCAN+rVV10": {"a_A": 5.408, "volume_per_cation_site_A3": 39.53, "by_element": {"Zn": {"coordination": 4.0, "bond_A": 2.329, "bader_charge_e": 0.97}, "Cd": {"coordination": 4.0, "bond_A": 2.499, "bader_charge_e": 0.92}, "S": {"coordination": 4.0, "bond_A": 2.338, "bader_charge_e": -0.96}}}, "r²SCAN": {"a_A": 5.429}, "PBEsol": {"a_A": 5.394}, "LDA": {"a_A": 5.334}, "gap_eV": {"r²SCAN+rVV10": 2.55, "r²SCAN": 2.55, "PBEsol": 1.95, "LDA": 1.97, "HSE06": 3.26}, "last_filled_and_first_empty_levels'_shifts_from_the_wurtzite_phase_eV": {"HSE06": [-0.01, -0.08]}}}, "r²SCAN+rVV10_structure_of_the_wurtzite_phase": {"cell_A": [[11.458, 0.0, 0.0], [0.0, 13.231, 0.0], [0.0, 0.0, 12.533]], "fractional_positions": {"Zn": "0.9993 0.0011 0.9996; 0.1655 0.2498 0.9994; 0.0011 0.1671 0.2505; 0.1637 0.4166 0.2467; 0.9965 0.0001 0.5002; 0.1629 0.2505 0.5011; 0.9999 0.1674 0.7493; 0.1626 0.4162 0.7535; 0.9988 0.5001 0.9997; 0.1652 0.7497 0.9999; 0.0013 0.6664 0.2506; 0.1641 0.9158 0.2464; 0.9963 0.4996 0.5007; 0.1625 0.7505 0.5001; 0.0006 0.6658 0.7495; 0.1628 0.9160 0.7533; 0.3326 0.0002 0.0006; 0.5006 0.2476 0.0026; 0.3308 0.1680 0.2474; 0.5009 0.4126 0.2478; 0.5040 0.2473 0.4968; 0.3310 0.1650 0.7527; 0.3312 0.5012 0.0044; 0.4993 0.7510 0.9964; 0.3310 0.6695 0.2481; 0.5001 0.9192 0.2469; 0.5020 0.7520 0.5042; 0.3301 0.6713 0.7529; 0.5016 0.9168 0.7528; 0.6680 0.0007 0.9996; 0.8337 0.2494 0.9997; 0.6684 0.1653 0.2497; 0.8359 0.4130 0.2497; 0.6711 0.9993 0.5002; 0.8339 0.2491 0.5000; 0.6686 0.1631 0.7497; 0.8363 0.4155 0.7504; 0.6690 0.4993 0.9995; 0.8354 0.7513 0.9966; 0.8358 0.9196 0.2496; 0.6728 0.4988 0.5009; 0.8356 0.7508 0.5030; 0.6689 0.6695 0.7509; 0.8352 0.9179 0.7500", "Cd": "0.3329 0.0002 0.4992; 0.5009 0.4139 0.7516; 0.3325 0.5011 0.4953; 0.6672 0.6679 0.2502", "S": "0.0005 0.0027 0.1855; 0.1653 0.2507 0.1850; 0.9992 0.1653 0.4371; 0.1536 0.4123 0.4317; 0.0003 0.0014 0.6867; 0.1669 0.2506 0.6878; 0.9998 0.1669 0.9357; 0.1659 0.4168 0.9397; 0.9982 0.5009 0.1858; 0.1649 0.7496 0.1854; 0.9984 0.6648 0.4372; 0.1542 0.9129 0.4318; 0.9999 0.4998 0.6868; 0.1645 0.7519 0.6866; 0.0003 0.6658 0.9355; 0.1653 0.9165 0.9394; 0.3313 0.0011 0.1880; 0.5005 0.2460 0.1880; 0.3317 0.1785 0.4324; 0.5129 0.4122 0.4341; 0.3316 0.9975 0.6989; 0.4998 0.2367 0.6823; 0.3329 0.1672 0.9388; 0.4988 0.4161 0.9508; 0.3333 0.5005 0.1918; 0.4901 0.7559 0.1809; 0.3336 0.6807 0.4333; 0.5121 0.9132 0.4323; 0.3221 0.5062 0.6944; 0.4994 0.7504 0.6904; 0.3320 0.6670 0.9387; 0.5007 0.9183 0.9385; 0.6683 0.9999 0.1857; 0.8347 0.2477 0.1862; 0.6698 0.1641 0.4360; 0.8344 0.4142 0.4358; 0.6679 0.9975 0.6866; 0.8329 0.2495 0.6867; 0.6669 0.1669 0.9363; 0.8340 0.4155 0.9363; 0.6689 0.4896 0.1843; 0.8447 0.7565 0.1820; 0.6680 0.6664 0.4494; 0.8340 0.9151 0.4361; 0.6777 0.5049 0.6859; 0.8359 0.7519 0.6891; 0.6673 0.6667 0.9382; 0.8337 0.9179 0.9359"}}, "run_times": ["one phase's search with PET-MAD, and its r²SCAN+rVV10 relaxations in our DFT code, 6 runs (96 atoms): 125 to 1,046 s each on 8 vCPUs (AMD EPYC 9755, Intel Xeon).", "one route's r²SCAN+rVV10 relaxations and elastic bands in our DFT code, with starts and steps from PET-MAD (96 atoms): 1,557 s on 8 vCPUs (AMD EPYC 9755).", "r²SCAN+rVV10 single points in our DFT code, with a search for lower electronic states and Bader charges (96 atoms): 1,017 s on 8 vCPUs (AMD EPYC 9755).", "the phases, bands and saddle relaxed again in r²SCAN, in our DFT code, with steps from PET-MAD (96 atoms): 1,501 s on 8 vCPUs (AMD EPYC 9755).", "r²SCAN single points in our DFT code, with a search for lower electronic states (96 atoms): 195 s on 8 vCPUs (AMD EPYC 9755).", "the phases, bands and saddle relaxed again in PBEsol, in our DFT code, with steps from PET-MAD (96 atoms): 732 s on 8 vCPUs (AMD EPYC 9755).", "PBEsol single points in our DFT code, with a search for lower electronic states (96 atoms): 134 s on 8 vCPUs (AMD EPYC 9755).", "the phases, bands and saddle relaxed again in LDA, in our DFT code, with steps from PET-MAD (96 atoms): 1,106 s on 8 vCPUs (AMD EPYC 9755).", "LDA single points in our DFT code, with a search for lower electronic states (96 atoms): 172 s on 8 vCPUs (AMD EPYC 9755).", "HSE06 single points in our DFT code, with a search for lower electronic states (96 atoms): 48 s on one H100."]}